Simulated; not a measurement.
{"formula": "Hf2CoGe2", "space_group": "C2/m", "property": "electric field gradients and quadrupole couplings", "method": {"name": "r²SCAN", "program": "dft", "known_error": "In our tests on 74 crystals, 83 quadrupole couplings of various elements lay typically 10% from the measured ones, and within 25% four times in five, though small ones can be far off."}, "notes": ["The gradients are for atoms at rest. Vzz is the tensor's principal value of largest size. A coupling is the size of eQVzz/h, for the isotope's tabulated quadrupole moment Q (Stone, IAEA, INDC(NDS)-0833, 2021). A site's number counts its element's sites in the structure's order.", "Spin–orbit coupling is left out, which can move the gradients at and beside Hf. In our tests it moved some heavy elements' by next to nothing, and Bi's in Bi₂Se₃ by over half.", "The remaining notes are on the crystal's structure and ground state.", "r²SCAN puts the magnetic metals Cr, Fe and Co too low in energy beside many of their compounds, so one that has been made can seem unstable, most of all where that element is among its competing phases."], "structure": {"cell": {"a": 9.725, "b": 3.907, "c": 9.635, "beta": 117.09}, "sites": [["Hf", "4i", 0.0047, 0, 0.1733], ["Hf", "4i", 0.1866, 0, 0.6125], ["Co", "4i", 0.2832, 0, 0.1652], ["Ge", "4i", 0.3449, 0, 0.9438], ["Ge", "4i", 0.4702, 0, 0.6195]], "relaxed_in": "r²SCAN", "starting_structure": "a calculated one, made by putting other elements into a structure from the Materials Project or the Crystallography Open Database and relaxing it with the learned potential PET-OMat"}, "values": {"sites": {"Hf1": {"Vzz_1e21_V_per_m2": -13.6, "asymmetry": 0.15, "isotope": "177Hf", "quadrupole_coupling_size_MHz": 1108, "highest_NQR_line_MHz": 237}, "Hf2": {"Vzz_1e21_V_per_m2": 5.09, "asymmetry": 0.77, "isotope": "177Hf", "quadrupole_coupling_size_MHz": 414, "highest_NQR_line_MHz": 83.2}, "Co": {"Vzz_1e21_V_per_m2": -4.24, "asymmetry": 0.33, "Vzz_axis": "along b", "isotope": "59Co", "quadrupole_coupling_size_MHz": 43.1, "highest_NQR_line_MHz": 9.13}, "Ge1": {"Vzz_1e21_V_per_m2": 10.9, "asymmetry": 0.38, "isotope": "73Ge", "quadrupole_coupling_size_MHz": 51.7, "highest_NQR_line_MHz": 8.51}, "Ge2": {"Vzz_1e21_V_per_m2": 7.16, "asymmetry": 0.33, "isotope": "73Ge", "quadrupole_coupling_size_MHz": 33.9, "highest_NQR_line_MHz": 5.6}}}, "ground_state": {"method": "r²SCAN", "program": "dft", "energy_above_hull_meV_per_atom": 13, "magnetic_order": "none"}, "notes_on_the_results": {"notes": ["By Löwdin's projections, Co's d orbitals hold 7.99 electrons, and dxy + dx²−y² − (dxz + dyz)/2 − dz² is −0.11, with z along the axis of Vzz. These counts move charge from anions to cations, so they compare only between sites with like neighbours, and to about 0.03 electron. A positive imbalance makes Vzz more positive, but uneven p orbitals, which aren't counted, often outweigh it.", "At Hf1, Hf2, Ge1 and Ge2, a coarser mesh of k-points may change the gradient by up to a quarter, or by 0.04 × 10²¹ V/m² where it is small."]}, "run_times": {"this_property": ["r²SCAN single point with electric field gradients, 2 runs (10 atoms): 23 s (1,200 k-points) and 72 s (2,688 k-points) on 16 vCPUs (AMD EPYC).", "r²SCAN single point (10 atoms, 540 k-points): 29 s on 16 vCPUs (AMD EPYC).", "Together these used 33 vCPU-minutes."]}}